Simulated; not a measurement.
{"formula": "HfVO4", "space_group": "P2/c", "property": "lattice thermal conductivity", "of": {"temperature_K": 600}, "method": {"name": "the phonons' Boltzmann equation with three-phonon, four-phonon and isotope scattering but none by spins, and wave-like tunnelling between branches, on forces from r²SCAN+U", "program": "The DFT code, phono3py 4.13 and FourPhonon 1.3, with our own scripts for the force constants", "known_error": "In our test of r²SCAN near 300 K on 7 crystals with such strongly damped phonons, it was typically a factor of 1.4 from the measured value, and mostly too low. None of those was a metal or a magnet, or held hydrogen."}, "notes": ["The crystal is taken as perfectly ordered, and any mixing of its elements on one kind of site, as in a solid solution, would usually lower the conductivity, and greatly if their masses differ widely.", "The conductivity is a mean over directions, for the perfect lattice as it is at 0 K, whether or not that survives to this temperature.", "The force constants were fitted to the forces in 58 randomly displaced supercells, with Born charges found by perturbation theory with PBEsol+U, on the crystal as relaxed in that, with a U of 2.4 eV on V.", "The forces are those of the antiferromagnetic state that was calculated, at 0 K. Heat that the spins carry is left out, and so is their scattering of phonons. That scattering would lower the lattice's part, above all where the spins are disordered. In our test at 300 K, MnF₂, MnO and MnTe, and NiO and Fe₂O₃ with a U, came out at 0.7 to 1.4 times their measured conductivities, but Cr₂O₃ at 3.4 times.", "The strongest bonds set the cubic forces' share, which says little of a loosely held atom.", "The carriers' medians are weighted by the heat that each mode carries, and that of the free path needn't be the product of the other two. These medians follow whichever modes still carry the heat, so more scattering can raise them.", "Branches are counted from the lowest at each wavevector.", "The phonons' mesh has 729 wavevectors, and a listed mode's share of the heat is that of all its equivalent wavevectors together. The modes nearest Γ also stand for the longer waves that the mesh misses, so their shares, and those of the lowest frequencies, depend on the mesh.", "Tunnelling between branches is in the conductivity, and is left out of the shares of the heat and of the medians.", "The grains' walls are taken to scatter every phonon. The values by axis within one grain have the bulk crystal's tunnelling.", "An element's sites are numbered in the order in which the structure lists them.", "The heat capacity and the diffusivity too are the vibrations' alone.", "Wavevectors q are in the reciprocal axes of the conventional cell.", "The values leave out spin–orbit coupling.", "The remaining notes are on the crystal's structure and ground state.", "r²SCAN+U can choose the wrong magnetic order, or give one to a crystal that really has none.", "A U can give moments to a compound with one d electron that really has none, as it does the metal SrVO₃, and VO₂, whose ions really pair."], "caution": "Some of these results are doubtful; see the notes after them.", "values": {"conductivity_W_per_m_K": 4.3, "conductivity_by_axis_W_per_m_K": {"a": 4.7, "b": 3.2, "c": 4.8}, "principal_conductivities_W_per_m_K": [3.2, 4.5, 5.0], "isotopically_pure_conductivity_W_per_m_K": 4.3, "conductivity_in_100_nm_grains_W_per_m_K": 3.4, "conductivity_by_axis_within_one_100_nm_grain_W_per_m_K": {"a": 3.5, "b": 2.9, "c": 3.9}, "frequency_below_which_heat_is_carried_in_100_nm_grains_cm-1": {"50%": 94, "90%": 493}, "percent_of_heat_by_the_lowest_three_branches_in_100_nm_grains": 62, "lattice_thermal_diffusivity_mm2_per_s": 1.2, "isochoric_heat_capacity_MJ_per_m3_K": 3.69, "heat_carriers": {"median_free_path_nm": 15, "median_speed_km_per_s": 3.3, "median_lifetime_ps": 4.2, "percent_of_heat_capacity_that_carries_half_the_heat": 0.72}, "frequency_below_which_heat_is_carried_cm-1": {"50%": 77, "90%": 428}, "percent_of_heat_by_frequency_cm-1": {"0 to 100": 63, "100 to 200": 16, "200 to 300": 7, "300 to 400": 4, "400 to 500": 3, "500 to 600": 3, "over 600": 5}, "percent_of_heat_by_branch": {"1": 19, "2": 26, "3": 26, "4": 2, "5": 3, "6": 3, "7 to 36": 22}, "modes_that_carry_the_most_heat": [{"branch": 3, "at": "q = (1/9, 0, 0)", "equivalent_wavevectors": 2, "frequency_cm-1": 58, "speed_km_per_s": 7.3, "lifetime_ps": 25, "percent_of_heat": 6.7}, {"branch": 3, "at": "q = (0, 0, 1/9)", "equivalent_wavevectors": 2, "frequency_cm-1": 54, "speed_km_per_s": 7.1, "lifetime_ps": 18, "percent_of_heat": 4.4}, {"branch": 3, "at": "q = (0, 1/9, 1/9)", "equivalent_wavevectors": 4, "frequency_cm-1": 70, "speed_km_per_s": 6.5, "lifetime_ps": 5.4, "percent_of_heat": 1.8}, {"branch": 3, "at": "q = (1/9, 0, −1/9)", "equivalent_wavevectors": 2, "frequency_cm-1": 69, "speed_km_per_s": 6.4, "lifetime_ps": 9.0, "percent_of_heat": 1.7}, {"branch": 2, "at": "q = (1/9, 0, 1/9)", "equivalent_wavevectors": 2, "frequency_cm-1": 48, "speed_km_per_s": 4.0, "lifetime_ps": 26, "percent_of_heat": 1.6}, {"branch": 2, "at": "q = (1/9, 1/9, 1/9)", "equivalent_wavevectors": 4, "frequency_cm-1": 54, "speed_km_per_s": 3.7, "lifetime_ps": 16, "percent_of_heat": 1.6}, {"branch": 3, "at": "q = (1/9, 1/9, 0)", "equivalent_wavevectors": 4, "frequency_cm-1": 70, "speed_km_per_s": 6.2, "lifetime_ps": 5.0, "percent_of_heat": 1.6}, {"branch": 2, "at": "q = (0, 0, 1/9)", "equivalent_wavevectors": 2, "frequency_cm-1": 26, "speed_km_per_s": 3.5, "lifetime_ps": 28, "percent_of_heat": 1.6}], "heat_capacity_weighted_anharmonic_linewidth_percent_of_frequency": 4.2, "cubic_forces_at_classical_thermal_displacements_percent_of_harmonic": 18, "four_phonon_percent_of_heat_carrying_phonons_scattering": 8, "tunnelling_percent_of_conductivity": 16}, "structure": {"cell": {"a": 4.852, "b": 5.116, "c": 5.002, "beta": 96.78}, "sites": [["Hf", "2e", 0, 0.2389, 0.25], ["V", "2f", 0.5, 0.6985, 0.25], ["O", "4g", 0.2365, 0.0789, 0.5948], ["O", "4g", 0.2527, 0.4359, 0.9822]], "relaxed_in": "r²SCAN+U (U = 1 eV on V)", "starting_structure": "a calculated one from the Alexandria database"}, "ground_state": {"method": "r²SCAN+U", "program": "dft", "energy_above_hull_meV_per_atom": 13, "magnetic_order": "antiferromagnetic"}, "notes_on_the_results": {"notes": ["The direction of the lowest principal value lies along b.", "The conductivity would be 7% higher without four-phonon scattering, and 1% lower in the relaxation-time approximation.", "Our own correction for the longest sound waves, which phono3py's mesh samples poorly, gives 12% of the conductivity.", "Tunnelling isn't calculated again for the mean values without four-phonon scattering, with one isotope of each element and in grains, but is held at 0.70 W/(m K).", "By the fitted force constants, the lowest optical mode at Γ is 116 cm⁻¹, with 96% of its kinetic energy on Hf; and the lowest mode of the waves that double the cell, at q = (1/2, 0, 0), is 81 cm⁻¹, moving the atoms mostly along c, with 78% of its kinetic energy on Hf and 20% on O (11% on O1).", "At 600 K its phonons are strongly damped. Heat then also shifts their frequencies, which is left out, and can change the value by a third or more.", "A separate calculation of its harmonic spectrum, by frozen waves, found no imaginary mode at its own wavevectors."]}, "run_times": {"this_property": ["Drawing of randomly displaced supercells: 3 s on 4 vCPUs (AMD EPYC).", "r²SCAN+U single point, 62 runs (spin-polarised): from 59 s (72 atoms, 12 k-points) to 5.3 min (120 atoms, 8 k-points) on 16 vCPUs (AMD EPYC), summing to 2.3 h.", "PBEsol+U single point, 4 runs (24 atoms, spin-polarised): from 12 s (24 k-points, light settings) to 28 s (40 k-points) on 4 vCPUs (AMD EPYC), summing to 73 s.", "PBEsol+U single point (24 atoms, 168 k-points, spin-polarised): 21 s on 16 vCPUs (AMD EPYC).", "PBEsol+U search for the lowest filling of the orbitals, 2 runs (24 atoms, 12 k-points, spin-polarised, light settings): 8 to 23 s each on 4 vCPUs (AMD EPYC).", "PBEsol+U relaxation (24 atoms, 40 k-points, spin-polarised, 6 steps): 19 s on 16 vCPUs (AMD EPYC).", "PBEsol+U single point with band energies, 2 runs (24 atoms, 168 k-points, spin-polarised): 24 s (bands at 19 k-points) and 41 s (bands at 95 k-points) on 16 vCPUs (AMD EPYC).", "PBEsol+U DFPT permittivity and Born charges with their ground state (24 atoms, 90 k-points, 144-point k-mesh for the field's response in a reduced basis, spin-polarised): 9.6 min on 16 vCPUs (AMD EPYC).", "phono3py and FourPhonon, phonon Boltzmann transport with three-phonon scattering and randomly sampled four-phonon processes, after a fit of force constants to given forces (12 atoms, 729 three-phonon q-points): 7.7 min on 16 vCPUs (Intel Xeon).", "Together these used 42 vCPU-hours."]}}